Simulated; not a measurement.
{"formula": "SnB4O7", "space_group": "Pmn2_1", "property": "point defect", "of": {"defect": "B vacancy", "site": ["B", "4b", 0.2489, 0.8238, 0.9143]}, "method": {"name": "r²SCAN supercell at one k-point, searched from several starting structures in PBEsol, corrected for its size, and set against HSE06's band edges", "program": "VASP 6.6.1, with our DFT code for the band edges and the permittivity, and pydefect 0.10.1 for the correction"}, "notes": ["At a charge of −1 or above, the vacancy's holes can bond the anions around it in many ways. So further starting structures brought those anions together, or moved one towards the empty site. The most promising new structures, if any, were also relaxed in r²SCAN, and count where it finds them clearly lower. A still lower one isn't ruled out.", "Each charge's spin was chosen at a k-point that splits degenerate levels, and in PBEsol unless another came close there, so a higher one may be the true one. Only the nearest neighbours are listed, so longer bonds may be left out. HSE06 often makes so wide a gap too narrow, by a few tenths of an eV or, in the widest, by over 2 eV, so levels may lie further from one edge or both than is given, and one just inside the true gap may be missed. The edges' error also passes into the formation energies of charged states, and of those with a shallow or localised carrier.", "The remaining notes are on the crystal's structure and ground state.", "The measured crystal that matches it was made under high pressure, and may be only metastable at normal pressure.", "The gap in r²SCAN is typically 20 to 30% too narrow, by our tests."], "caution": "Some of these results are doubtful; see the notes after them.", "values": {"host_band_gap_eV": 4.79, "stable_charges": [0, -1, -2, -3], "further_charges_may_be_stable": true, "transition_levels": [{"charges": "0/-1", "above_valence_band_eV": 0.67, "below_conduction_band_eV": 4.12}, {"charges": "-1/-2", "above_valence_band_eV": 1.03, "below_conduction_band_eV": 3.77}, {"charges": "-2/-3", "above_valence_band_eV": 1.36, "below_conduction_band_eV": 3.43}], "formation_energy_with_fermi_level_at_valence_band_top_eV": {"0": 4.98, "-1": 5.65, "-2": 6.68, "-3": 8.04}, "formation_energy_with_fermi_level_in_mid_gap_eV": 0.85, "growth_for_these_energies": {"favours_the_defect": "most", "chemical_potentials_from_elements_at_0_K_eV": {"B": -2.39}, "in_equilibrium_with": ["solid B₂O₃ from the Materials Project", "solid SnO₂ from the Materials Project"]}, "opposite_growth": {"chemical_potentials_from_elements_at_0_K_eV": {"B": -1.92}, "in_equilibrium_with": ["elemental Sn", "solid B₂O₃ from the Materials Project"], "adds_to_formation_energy_eV": 0.48}, "unpaired_electrons": {"0": 1, "-1": 2, "-2": 1, "-3": 0}, "capture_of_a_carrier": {"charge_before": -2, "captures": "electron", "zero_phonon_line_eV": 3.43, "relaxation_energy_eV": 1.26, "mean_phonon_energy_meV": 77, "huang_rhys_factor": null, "classical_barrier_to_nonradiative_capture_eV": 0.93, "emission_peak_if_radiative_eV": 2.17, "emission_width_at_300_K_eV": 0.77}}, "structure": {"cell": {"a": 10.872, "b": 4.451, "c": 4.237}, "sites": [["Sn", "2a", 0, 0.1705, 0], ["B", "4b", 0.1227, 0.6721, 0.445], ["B", "4b", 0.2489, 0.8238, 0.9143], ["O", "2a", 0, 0.768, 0.3361], ["O", "4b", 0.1382, 0.7273, 0.7744], ["O", "4b", 0.143, 0.3591, 0.3645], ["O", "4b", 0.2189, 0.8713, 0.2684]], "relaxed_in": "r²SCAN", "starting_structure": "a measured one from the Crystallography Open Database"}, "ground_state": {"method": "r²SCAN", "program": "our DFT code", "energy_above_hull_meV_per_atom": 0, "magnetic_order": "none"}, "notes_on_the_results": {"notes": ["Charges from +1 to −3 were calculated, in a supercell of 120 atoms whose images lie 9.6 Å apart. There, at one mean-value k-point, away from Γ, VASP relaxed 43 defect structures with PBEsol, and then, with r²SCAN, the best at each charge that the defect held. A relaxation stops, often at its first step in the second functional, once it is predicted to gain under 4 meV more in the first or 8 meV in the second, and that gain is counted. One that runs out of steps may have up to 50 meV left. The size correction (after Kumagai and Oba) uses a static permittivity of 13 to 27 by axis. Of two sites it is on the one that is lowest at a charge of −3, by 0.68 eV in PBEsol. Its other charges were started only there, and on another site its levels may differ.", "Aligned by the mean electrostatic potential, HSE06's valence-band top lies 0.54 eV below r²SCAN's, and its conduction-band bottom 0.20 eV above r²SCAN's, whose gap is 4.05 eV with the supercell's settings. These values leave out spin–orbit coupling, which narrows the ground state's gap by 0.05 eV. Unless it is said below, a deep level stays put while those edges move, so its depth changes by that edge's shift.", "It isn't clear whether one of its orbitals shifts with a band edge from r²SCAN to HSE06, which leaves its donor level (between 4.42 and 4.79 eV below the conduction-band bottom) unsettled.", "At a charge of −3, its 4 nearest O (at first 1.41 to 1.55 Å away) move about 0.25 Å outwards. At a charge of −2, with one unpaired electron and 48% of the atoms' spin on one Sn, its 4 nearest O (at first 1.41 to 1.55 Å away) move about 0.2 Å outwards. At a charge of −1, with two unpaired electrons and 54% of the atoms' spin on two Sn and one O, its 4 nearest O (at first 1.41 to 1.55 Å away) move about 0.2 Å outwards. At a charge of 0, with one unpaired electron and 62% of the atoms' spin on one Sn and one O, one Sn atom nearby moves 1.1 Å towards the site, and then has 5 O at 1.93 to 2.23 Å. At a charge of +1, one Sn atom nearby moves 1.1 Å towards the site, and then has 5 O at 1.94 to 2.26 Å.", "At a charge of −2 the defect can capture an electron from the conduction-band bottom, which frees 3.43 eV. The atoms then move, by 4.9 amu^½ Å in mass-weighted distance, and give 1.26 eV to phonons, so the emission peaks at 2.17 eV. Of that relaxation, 0.41 eV is the correction for the cell's size, mostly for the ions' polarisation beyond it. The motion and its forces are only those within the cell. By the forces that set off that motion, the phonons' mean energy is 77 meV, and so the Huang–Rhys factor is 16. That makes the band 0.74 eV wide at half its height in the cold, and 0.77 eV at 300 K. The two states' parabolas cross 0.93 eV up, which is the classical barrier to capture without light. Any error in HSE06's gap passes into these energies. Stiff modes rule the phonons' mean energy, and far softer ones the atoms' motion, so that Huang–Rhys factor can't be trusted. In our tests in GaN, this method's emission peaks were 0.15 to 0.9 eV too low.", "The energy at a charge of +1 turns on whether one of its orbitals shifts with a band edge from r²SCAN to HSE06, so neither that nor its levels are settled. Whether a charge more positive than 0 is stable isn't known, since that turns on an energy that this method can't give.", "These numbers aren't settled, and are only for information. With the Fermi level at the valence-band top, the formation energy came out at 4.61 eV at a charge of +1. Counted from the valence-band top, the runs put the level (+1/0) at 0.37 eV.", "O₂ is taken as no richer than at 1000 K and 1 bar, and all else is at 0 K. With the Fermi level less than 2.11 eV below the conduction-band bottom its energy is below zero, so it would form until it had pushed the Fermi level back."], "on_the_method": {"known_error": "This sort of defect wasn't checked systematically, but donors' levels deeper than 0.1 eV were 0.4 eV from measured ones on average, and anion vacancies' 0.6 eV; formation energies were 0.5 eV off for Schottky and Frenkel pairs, nearly all in halides, and a like calculation of neutral oxygen vacancies was 0.8 eV off."}}, "run_times": {"this_property": ["Our DFT code, r²SCAN single point (24 atoms, 60 k-points): 15 s on 4 vCPUs (AMD EPYC).", "Our DFT code, HSE06 single point with band energies (24 atoms, 36 k-points, bands at 1 k-point): 51 s on 16 vCPUs (AMD EPYC).", "Our DFT code, r²SCAN single point with band energies (24 atoms, 147 k-points, bands at 4 k-points): 25 s on 4 vCPUs (AMD EPYC).", "Our DFT code, r²SCAN DFPT Γ-point phonons, permittivity and Born charges with their ground state (24 atoms, 60 k-points, further k-points of its own for the field's response): 56 s on 16 vCPUs (AMD EPYC).", "pydefect, finite-size charge corrections, 48 runs: 2 to 4 s each on 4 vCPUs, summing to 2.1 min.", "Its runs, timed or not, include those on the perfect crystal, and any on an element, but not those behind its hull of competing phases."]}}